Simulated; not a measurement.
{"formula": "MgSe", "space_group": "P4_2/mnm", "property": "refractive index and optical absorption", "method": {"name": "r²SCAN+rVV10 by independent particles, moved to HSE06's gap, without excitons, local fields, phonons or spin–orbit coupling", "program": "dft", "known_error": "In our tests on 54 crystals with direct gaps over 1.2 eV, it missed the refractive index measured below the gap by 3% on average, while Abbe numbers were about a quarter too high, and absorption near the edge was often only half the measured."}, "notes": ["The onsets share the error of HSE06's gap. In our tests on 150 semiconductors to which it gave 1 to 4 eV, HSE06 missed the measured gap by 0.3 eV on average, and was up to about 1 eV too narrow in ionic ones.", "The remaining notes are on the crystal's structure and ground state.", "The gap in r²SCAN+rVV10 is typically 20 to 30% too narrow, by our tests."], "structure": {"cell": {"a": 7.126, "c": 4.271}, "sites": [["Mg", "4f", 0.172, 0.172, 0], ["Se", "4g", 0.1904, 0.8096, 0]], "relaxed_in": "r²SCAN+rVV10", "starting_structure": "a calculated one from the Alexandria database"}, "values": {"refractive_index_at_long_wavelengths": 2.05, "electronic_permittivity": 4.2, "refractive_index_at_589_nm": 2.13, "refractive_index_at_589_nm_by_polarisation": {"across c": 2.13, "along c": 2.12}, "birefringence_at_long_wavelengths": 0.001, "birefringence_at_589_nm": 0.002, "abbe_number": 19, "onset_of_direct_absorption_at_1_per_μm_eV": 3.75, "onset_above_band_gap_eV": 0.11, "onset_of_direct_absorption_at_10_per_μm_eV": 4.92, "direct_absorption_at_589_nm_per_μm": 0, "efficiency_of_an_ideal_solar_cell_0.5_μm_thick_by_direct_absorption_percent": 0.4}, "measured": ["Measured on MgSe (rock salt, Fm-3m): electronic permittivity 5.9.", "Measured on MgSe (rock-salt, Fm-3m): electronic permittivity 5.95.", "Measured on MgSe (rock salt, Fm-3m): refractive index 2.44 (at 589 nm).", "Measured on MgSe (phase not stated): refractive index 2.44 (at 589 nm).", "Measured on MgSe (halite type, Fm-3m): refractive index 2.48 (at 589 nm)."], "ground_state": {"method": "r²SCAN+rVV10", "program": "dft", "energy_above_hull_meV_per_atom": 53, "magnetic_order": "none"}, "notes_on_the_results": {"notes": ["Every transition is moved up by 0.39 eV, which makes the least direct gap 3.64 eV, as in HSE06. That is also its band gap.", "The transition across r²SCAN+rVV10's least direct gap, at Γ, is forbidden or nearly so: its Kane energy 2|p|²/m is under 0.01 eV. The first transition at that point whose mean Kane energy is 1 eV or more lies 0.08 eV higher.", "Some polarisation reaches 1 per μm at 3.74 eV, and at 3.99 eV all of them do, a spread of 0.25 eV. By axis, it is first reached at 3.74 eV across c and 3.99 eV along c.", "Up to 11 eV, the mean ε₂, smoothed, has a peak of 9.4 at 6.5 eV.", "The remaining notes are on the crystal's structure and ground state.", "The crystal lies 53 meV per atom above another structure of this formula, a measured one (COD 9008673) in space group Fm-3m."]}, "run_times": {"this_property": ["HSE06 single point with band energies (8 atoms, 45 k-points, bands at 2 k-points): 18 s on 16 vCPUs (AMD EPYC).", "r²SCAN+rVV10 single point with independent-particle optics, 2 runs (8 atoms, 72 k-points): 11 s (1 k-point for the optics, 18 empty bands) and 89 s (40 empty bands) on 4 vCPUs (AMD EPYC).", "Together these used 11 vCPU-minutes."]}}